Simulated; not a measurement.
{"formula": "Na3Cr2PaTe6", "space_group": "C2/m", "property": "magnetic ground state among collinear orders", "method": {"name": "r²SCAN+rVV10", "program": "dft", "known_error": "On compounds of Ce, Yb and the actinides in our tests, it told rightly whether a magnet has a net moment or is an antiferromagnet in 29 of 41, and gave moments to 30 of 43 that have no magnetic order. Its competing phases and elements may have used any of our builds. Put on one zero, their energies agreed within 0.13 meV per atom in nine of ten, but about one magnetic run in fifty ended in another state."}, "notes": ["The moments are spins alone, and a site's is that within a sphere whose radius is about 0.4 of its atom's shortest bond.", "A label such as Te1 counts that element's sites, in the structure's order.", "The values with spin–orbit coupling rest on a further run, with no atom moved and the spins started along c. All the others leave it out.", "The polarisation is averaged over about 0.1 eV.", "Few compounds of Pa have been made, so a missing competing phase is likelier than usual.", "A partly filled 5f shell has several states in r²SCAN, and a calculation can end in one that is up to 0.1 eV per atom above the lowest, with another gap and another ranking of the magnetic orders. In our tests, r²SCAN's volumes for metals with moments on uranium, plutonium or americium ran from 6% too small to 15% too large.", "r²SCAN+rVV10 can give a metal moments that are too large, or that the real one lacks, and can choose the wrong order.", "r²SCAN puts the magnetic metals Cr, Fe and Co too low in energy beside many of their compounds, so this crystal's energy above the hull may be too high."], "caution": "Some of these results are doubtful; see the notes after them.", "values": {"magnetic_order": "ferromagnetic", "kind_of_order_is_decided_in_this_method": false, "net_moment_μB_per_formula_unit": 8.0, "magnetisation_T": 0.28, "site_moments_μB": {"Cr": 3.63, "Pa": 0.84, "Te1": -0.1, "Te2": -0.1}, "spin_polarisation_at_fermi_level_percent": 100, "whole_band_gap_of_the_insulating_spin_eV": 1.86, "with_spin_orbit": {"sizes_of_spin_moments_μB": {"Cr": 3.65, "Pa": 0.69}, "net_spin_moment_μB_per_formula_unit": 7.95}, "without_it_on_the_same_k_points": {"sizes_of_spin_moments_μB": {"Cr": 3.63, "Pa": 0.83}, "net_spin_moment_μB_per_formula_unit": 8.0}, "list_of_orders": [{"order": "parallel spins", "energy_meV_per_magnetic_atom": 0}, {"order": "spins opposed in none of the Cr–Pa pairs at 4.16 Å, none of the Cr–Cr pairs at 4.17 Å and half at 7.81 Å", "energy_meV_per_magnetic_atom": 1.8}, {"order": "spins opposed in none of the Cr–Pa pairs at 4.16 Å, none of the Cr–Cr pairs at 4.17 Å and all at 7.81 Å", "energy_meV_per_magnetic_atom": 3.4}, {"order": "spins opposed in all of the Cr–Pa pairs at 4.16 Å, all of the Cr–Cr pairs at 4.17 Å and all at 7.81 Å (0.7 μB on Pa)", "energy_meV_per_magnetic_atom": 43}]}, "structure": {"cell": {"a": 7.254, "b": 12.531, "c": 7.815, "beta": 108.01}, "sites": [["Na", "2a", 0, 0, 0], ["Na", "4g", 0, 0.3408, 0], ["Cr", "4h", 0, 0.1677, 0.5], ["Pa", "2d", 0, 0.5, 0.5], ["Te", "4i", 0.2201, 0, 0.7179], ["Te", "8j", 0.2494, 0.3241, 0.7215]], "relaxed_in": "r²SCAN+rVV10", "starting_structure": "a calculated one from the Alexandria database"}, "ground_state": {"method": "r²SCAN+rVV10", "program": "dft", "energy_above_hull_meV_per_atom": 40}, "notes_on_the_results": {"notes": ["By their coarse meshes of k-points, the list's energies can be several meV off.", "The moments on protactinium are the spins alone, without the orbital moment, which opposes the spin and is usually as large or larger. The real moments on protactinium, and their order, may be quite different, and in many such metals they vanish.", "The magnetic order is undecided, since the lowest states are too close to rank with confidence. One of them has opposed spins and no net moment, and the values are for another.", "This is the lowest state found from 17 collinear starts. The list's distances and energies, per Cr or Pa atom, are from rougher runs with fewer k-points, on the structure relaxed from parallel spins. With the full k-points, and relaxed only where that promised a gain, the best other state of short period (spins opposed in none of the Cr–Pa pairs at 4.16 Å, none of Cr–Cr at 4.17 Å and all at 7.81 Å) lies 3.4 meV per Cr or Pa atom higher. An order that turns over less often, as with two layers up and two down, or unevenly, as with one spin in four, lies closer to parallel spins, at +1.7 meV per Cr or Pa atom with the full k-points, but isn't counted as the best other state. The list leaves out further states, from +46 up.", "It is a half-metal, with its gap in the minority spin. DFT can miss strong correlation in the 5f bands of protactinium, so the real states at the Fermi level may be quite different."]}}